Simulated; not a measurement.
{"formula": "WO3", "space_group": "P2_1/c", "property": "effective masses", "method": {"name": "r²SCAN without spin–orbit coupling or phonons, as the bare bands' conductivity masses, averaged over each edge's carriers at 300 K", "program": "The DFT code and BoltzTraP2 26.3.1"}, "notes": ["A carrier's mass is the harmonic mean over directions.", "The distance to the next band is the least at one k-point, among the states within 0.1 eV of the edge.", "Spin–orbit coupling on its heavy atoms can change the masses markedly.", "Values are capped at 50 mₑ. A heavier mass is only rough, and the interpolation's noise can make it far too light.", "The remaining notes are on the crystal's structure and ground state.", "The gap in r²SCAN is typically 20 to 30% too narrow, by our tests."], "caution": "Some of these results are doubtful; see the notes after them.", "values": {"electron_mass_mₑ": 0.76, "electron_masses_by_direction_mₑ": {"along b": 0.41, "normal to the bc plane": 0.69, "along c": 11}, "electron_density_of_states_mass_mₑ": 1.7, "effective_density_of_conduction_states_at_300_K_per_cm3": 5.6e+19, "conduction_bottom_at": "Γ", "distance_to_the_next_conduction_band_eV": 0.0, "hole_mass_mₑ": 3.0, "hole_masses_by_direction_mₑ": {"along a": 2.0, "along b": 2.2, "along c": "over 50"}, "hole_density_of_states_mass_mₑ": 6.0, "effective_density_of_valence_states_at_300_K_per_cm3": 3.7e+20, "valence_top_at": "Γ", "distance_to_the_next_valence_band_eV": 0.0}, "structure": {"cell": {"a": 5.285, "b": 5.193, "c": 7.741, "beta": 91.37}, "sites": [["W", "4e", 0.2458, 0.2351, 0.2139], ["O", "4e", 0.0394, 0.5371, 0.2827], ["O", "4e", 0.2482, 0.1848, 0.4941], ["O", "4e", 0.4688, 0.5314, 0.7173]], "relaxed_in": "r²SCAN", "starting_structure": "a calculated one from the Materials Project"}, "ground_state": {"method": "r²SCAN", "program": "dft", "energy_above_hull_meV_per_atom": 0, "magnetic_order": "none"}, "notes_on_the_results": {"notes": ["Holes, whose edge lies at Γ: 1.96 mₑ along a, 2.17 along b and 57 along c, with a harmonic mean of 3.04. Their density-of-states mass, with all bands and valleys, is 5.99 mₑ. At the edge's own wavevector, the next band lies 0.05 eV lower. Among the states within 0.1 eV of the edge, that vertical distance falls to zero."], "on_the_method": {"known_error": "We have no test on bands as narrow as its holes', whose masses depend strongly on the functional, and whose real carriers often hop as small polarons, while in our tests the electrons' masses of 12 semiconductors were 8% off HSE06's."}}, "run_times": {"this_property": ["r²SCAN single point with band energies, 5 runs (16 atoms, 48 k-points): from 4 s (bands at 74 k-points) to 27 s (bands at 320 k-points) on 16 vCPUs, summing to 72 s.", "r²SCAN single point with band energies, 2 runs (16 atoms, 48 k-points): 6 s (bands at 1 k-point) and 11 s (bands at 41 k-points) on 4 vCPUs (Intel Xeon).", "BoltzTraP2, band interpolation and Boltzmann transport (16 atoms, 7 bands, 624 irreducible k-points): 27 s on 4 vCPUs (Intel Xeon).", "Together these used 22 vCPU-minutes."]}}